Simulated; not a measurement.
{"material": "amorphous In₂O₃", "nominal_atomic_percent": {"In": 40.0, "O": 60.0}, "how_its_cells_were_made": "The learned potential PET-MAD-S 1.6 cooled 6 melts of about 100 atoms (starting temperature 3200 to 3800 K) at 70 to 630 K/ps, with its pressure corrected to DFT's, to 45% of their starting temperature, and then to 300 K in a few ps. VASP, in r²SCAN+rVV10 without spin, then relaxed each glass's atoms and volume at 0 K. Springs kept the hot anions from pairing. So fast a quench leaves more disorder than a real glass has, and the composition may really crystallise or unmix.", "cell": "Number 2 of 6. One cell's values scatter about the glass's.", "atoms_in_the_cell": {"In": 40, "O": 60}, "structure": {"method": "A learned potential's quench, last relaxed in r²SCAN+rVV10 by our DFT code.", "cubic_cell_side_angstrom": 11.026, "positions_angstrom": {"In": [[0.31, 0.55, 9.7], [6.49, 2.19, 2.0], [8.59, 6.07, 9.17], [2.19, 6.13, 0.29], [5.97, 7.83, 9.04], [2.71, 1.47, 7.67], [3.19, 2.81, 0.37], [3.44, 4.91, 8.39], [6.6, 5.55, 6.32], [0.43, 3.67, 9.83], [10.55, 8.64, 0.45], [4.55, 4.91, 3.29], [1.99, 4.43, 5.29], [6.99, 8.52, 4.88], [9.1, 3.65, 0.76], [5.95, 2.99, 8.46], [1.28, 9.34, 6.19], [1.71, 1.48, 4.34], [9.75, 3.49, 3.89], [10.03, 9.49, 4.06], [2.16, 10.41, 1.52], [5.74, 4.95, 0.37], [4.35, 10.15, 4.09], [10.65, 1.08, 6.76], [9.99, 0.82, 1.9], [8.25, 6.45, 2.52], [9.19, 3.77, 6.97], [4.92, 7.81, 1.37], [5.12, 0.05, 10.69], [4.84, 2.35, 5.34], [7.59, 0.68, 5.02], [8.91, 9.06, 7.76], [8.09, 0.33, 9.83], [5.48, 10.78, 7.42], [7.51, 9.7, 1.57], [10.03, 6.5, 5.51], [2.0, 7.58, 3.28], [2.94, 9.23, 9.24], [3.84, 7.33, 6.38], [0.53, 6.88, 8.26]], "O": [[6.03, 8.99, 2.94], [2.35, 5.75, 6.81], [7.13, 3.4, 0.26], [3.16, 3.12, 4.2], [8.55, 2.38, 2.45], [3.57, 7.63, 10.4], [7.13, 9.8, 8.66], [6.28, 6.03, 2.22], [0.38, 7.95, 4.46], [5.86, 9.1, 0.01], [3.35, 8.86, 2.28], [10.55, 8.18, 6.82], [8.72, 7.61, 4.22], [4.09, 3.12, 7.4], [3.92, 0.06, 8.95], [5.03, 6.09, 7.8], [1.34, 2.4, 6.21], [6.44, 1.6, 6.7], [7.42, 4.34, 7.99], [10.04, 7.8, 9.54], [2.96, 5.98, 4.11], [1.23, 10.95, 7.79], [9.18, 2.1, 5.55], [7.64, 7.27, 7.61], [9.28, 10.47, 0.25], [10.07, 5.6, 7.57], [0.15, 2.09, 3.12], [8.58, 10.72, 3.19], [2.07, 8.17, 7.74], [5.97, 1.31, 3.81], [1.87, 2.12, 9.57], [8.45, 4.98, 5.35], [1.62, 5.46, 9.37], [6.3, 1.23, 9.38], [4.65, 8.82, 7.78], [3.76, 0.61, 6.03], [8.77, 8.06, 1.39], [6.82, 0.5, 0.83], [0.16, 10.06, 2.17], [3.52, 0.8, 0.7], [3.96, 5.92, 1.38], [1.3, 9.93, 10.61], [0.02, 4.77, 4.92], [6.82, 6.4, 10.31], [9.82, 4.86, 10.32], [3.0, 8.76, 5.07], [5.62, 7.06, 5.23], [5.94, 10.17, 5.44], [0.31, 10.87, 5.14], [9.66, 11.02, 8.45], [10.35, 1.96, 0.04], [1.63, 4.08, 0.61], [8.58, 9.91, 5.77], [10.37, 2.64, 8.24], [2.85, 0.24, 3.27], [0.97, 7.37, 1.38], [9.54, 4.93, 2.36], [5.63, 4.24, 4.95], [4.49, 3.91, 9.97], [4.8, 3.4, 1.75]]}}, "density": {"method": "The volume that VASP's r²SCAN+rVV10 gave after the learned potential's quench.", "known_error": "It was 4% from the measured density (root mean square) in 45 oxide glasses and dense films.", "g_per_cm3": 6.88}, "thermal_conductivity": {"method": "Calculated by the harmonic theory of Allen and Feldman, in r²SCAN+rVV10 without spin, by our plane-wave PAW DFT code. That relaxed the cell's atoms again at its volume, to 0.003 eV/Å, and found its force constants by perturbation theory, at 500 eV and Γ. They were interpolated to 4×4×4 wavevectors, with the long-ranged forces of the Born charges. A mode's diffusivity sums its couplings to the others by the heat flux, and we gave that sum's delta function a Gaussian's standard deviation of 0.99 meV, which is four spacings of the lower half of the modes. The modes have Bose–Einstein statistics, and the structure is frozen at every temperature. Anharmonicity, the long free paths of sound waves, any electrons' heat and a film's interfaces are left out.", "known_error": "It usually reads low, and it failed its check on films. For about 55 bulk oxide glasses at room temperature, it gave a median 0.8 of the measured value, and 0.65 to 1.1 for eight in ten. About a quarter of those were measured as diffusivities, which we multiplied by our own heat capacities. For 19 oxide and nitride films the median was 0.8 too, but that range was 0.5 to 1.6, and it predicted the changes between one laboratory's films no better than assuming none. In–Zn and In–Ga–Zn oxides read 0.45 to 0.75, and no oxide of Hf or Zr could be checked. Other temperatures are nearly unchecked, and the cold values can be much lower still, as Si₃N₄'s was at 100 K.", "cautions": ["Some of these results are doubtful; see the notes after them."], "at_300_k_w_per_m_k": 0.789, "along_x_y_and_z_at_300_k_w_per_m_k": [0.783, 0.827, 0.756], "by_temperature_w_per_m_k": {"100 K": 0.45, "150 K": 0.588, "200 K": 0.682, "250 K": 0.746, "300 K": 0.789, "400 K": 0.84, "500 K": 0.866, "600 K": 0.882}, "notes_on_the_results": {"cautions": ["In this cell, the Bragg reflections are near or over our limit for a glass, so there may be some crystalline order."]}}, "dielectric_response": {"method": "Perturbation theory in r²SCAN+rVV10 by our DFT code, on a shifted 2×2×2 mesh, with the ions' part from the harmonic modes at Γ. One soft mode can dominate that part in a cell.", "known_error": "These weren't themselves checked against measurements. In 356 oxide cells both constants were a median 2% above those of a method in VASP, whose static constant erred by about 25% against measured oxides. That one was 1.6 to 1.8 times too high for five of nine films with much La or Zr, and only 0.4 to 0.6 of the four highest measured constants, those of Nb₂O₅, SrTa₂O₆, LaLuO₃ and a bismuth borate.", "electronic_dielectric_constant": 4.54, "static_dielectric_constant": 17.2, "mean_born_charges_e": {"In": 3.25, "O": -2.17}}, "notes_on_the_results": {"remarks": ["3 of the 6 melts showed Bragg peaks at first, and ended amorphous only when cooled again, faster."]}, "run_times": ["r²SCAN+rVV10 relaxation, perturbation theory with a field and Allen–Feldman sums in our DFT code (100 atoms): 692 s on 16 vCPUs (AMD EPYC)."]}